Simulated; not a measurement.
{"formula": "ScHf2Co2", "space_group": "P4/mbm", "property": "relaxed structure and formation energy", "method": {"name": "r²SCAN", "program": "dft", "known_error": "On magnetic metals in our tests, it missed measured formation enthalpies by 0.08 eV per atom and volumes by 2% on average. Its competing phases and elements may have used any of our builds. Put on one zero, their energies agreed within 0.13 meV per atom in nine of ten, but about one magnetic run in fifty ended in another state."}, "notes": ["A learned potential took the relaxation's first steps, and DFT finished it. No distortion of lower symmetry was looked for, except any that an order of spins or orbitals brings, so the crystal may be unstable against one.", "The values with spin–orbit coupling rest on a further run, with no atom moved and the spins started along c. All the others leave it out.", "The hull is built from a list of measured and predicted phases of these elements, in the same method. Most of those were relaxed by a learned potential and then loosely by DFT, which in a few left the potential's cell as it was.", "In our tests the cohesive energies of 22 transition metals missed by 0.4 eV per atom on average, and a compound carries its elements' errors in proportion.", "The states at the Fermi level are averaged over about 0.1 eV.", "The formation energy is relative to hcp Sc (ferromagnetic in r²SCAN, unlike the real metal; the moments lower that metal by about 40 meV per Sc atom), hcp Hf and ferromagnetic fcc Co (lower in r²SCAN than its usual form).", "Our list of phases has no other structure of this formula, so none was compared.", "r²SCAN puts the magnetic metals Cr, Fe and Co too low in energy beside many of their compounds, so one that has been made can seem unstable, most of all where that element is among its competing phases. In our tests, the formation energies of CoSb, Co₂P, Zr₂Co, HfCo₂, FeGe, FeSi and Cr₃Si lay about 0.1 to 0.2 eV per atom above measured ones, but those of Pt's alloys with Cr or Fe (CrPt₃, FePt, FePt₃ and Fe₃Pt) lay about as far below.", "r²SCAN can give a metal moments that are too large, or that the real one lacks, and can choose the wrong order."], "values": {"formation_energy_eV_per_atom": -0.169, "energy_above_hull_meV_per_atom": 161, "cohesive_energy_eV_per_atom": 5.41, "band_gap_eV": 0.0, "states_at_fermi_level_per_eV_per_atom": 0.93, "unenhanced_sommerfeld_coefficient_mJ_per_K2_per_mol_of_atoms": 2.19, "density_g_per_cm3": 10.01, "volume_Å3_per_atom": 17.25, "magnetic_order": "antiferromagnetic", "kind_of_order_is_decided_in_this_method": true, "net_moment_μB_per_formula_unit": 0.0, "formation_energy_with_spin_orbit_eV_per_atom": -0.178, "band_gap_with_spin_orbit_eV": 0.0, "states_at_fermi_level_with_spin_orbit_per_eV_per_atom": 0.94, "dimensions_of_bonding": 3, "is_polar": false, "nearest_neighbours_Å": {"Hf–Co": 2.68, "Sc–Co": 2.86}, "neighbours": {"Sc": "4 Co at 2.86 Å, 8 Hf at 3.19 Å and 2 Sc at 3.21 Å", "Hf": "6 Co at 2.68 Å, 4 Sc at 3.19 Å and 3 Hf (2 at 3.21 and 1 at 3.28 Å)", "Co": "6 Hf at 2.68 Å, 1 Co at 2.79 Å and 2 Sc at 2.86 Å"}, "lowest_mixture_of_other_formulas": [{"formula": "HfCo", "space_group": "Pm-3m", "share_of_atoms": 0.8, "formation_energy_eV_per_atom": -0.412, "structure_is_from": "the Materials Project"}, {"formula": "Sc", "share_of_atoms": 0.2}], "energy_above_that_mixture_meV_per_atom": 161}, "structure": {"cell": {"a": 7.336, "c": 3.205}, "sites": [["Sc", "2a", 0, 0, 0], ["Hf", "4h", 0.158, 0.658, 0.5], ["Co", "4g", 0.3656, 0.8656, 0]], "relaxed_in": "r²SCAN", "before_relaxation": {"source": "a calculated one from the Alexandria database", "space_group": "P4/mbm", "cell": {"a": 7.223, "c": 3.286}, "sites": [["Sc", "2a", 0, 0, 0], ["Hf", "4h", 0.1593, 0.6593, 0.5], ["Co", "4g", 0.368, 0.868, 0]]}}, "run_times": {"relaxation_and_ground_state": ["The learned potential PET-OMat, first guess at the structure, which DFT may not use (10 atoms): 13 s on 4 vCPUs (Intel Xeon).", "r²SCAN single point, 9 runs: from 18 s (10 atoms, 192 k-points, light settings) to 2.0 min (10 atoms, 500 k-points, spin-polarised) on 4 vCPUs (Intel Xeon), summing to 10 min.", "r²SCAN single point, 6 runs (spin-polarised): from 11 s to 56 s (both of those: 20 atoms, 96 k-points, light settings) on 16 vCPUs, summing to 2.7 min.", "r²SCAN relaxation, 2 runs (10 atoms, 216 k-points, spin-polarised): 29 s (6 steps) and 37 s (5 steps) on 16 vCPUs (Intel Xeon).", "r²SCAN single point with band energies (10 atoms, 500 k-points, bands at 230 k-points, spin-polarised): 23 s on 16 vCPUs (AMD EPYC).", "r²SCAN single point with density of states (10 atoms, 108 k-points, 864-point k-mesh for the density of states, spin-polarised): 35 s on 16 vCPUs (Intel Xeon).", "r²SCAN+SOC single point with density of states (10 atoms, 108 k-points, 864-point k-mesh for the density of states): 81 s on 16 vCPUs (Intel Xeon).", "Together these used 2.3 vCPU-hours."]}}